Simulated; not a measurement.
{"formula": "Y8GeTe3S3", "space_group": "R-3m", "property": "orbital make-up of the electronic states", "method": {"name": "r²SCAN+rVV10, with Löwdin's projections of the states", "program": "our DFT code", "known_error": "In our tests on 61 crystals, our DFT code and VASP agreed within 0.05 eV on a centre and 1 point on a share nine times in ten, but another choice of orbitals often changes a share by 10 to 60% of itself, and typically moves a centre by 0.1 eV, or by 0.3 for an early metal's d and 0.7 for a metal's p."}, "notes": ["Our DFT code projects the states on free atoms' orbitals, made orthogonal by Löwdin's method, and our own script averages over energy, so counts and shares are approximate.", "A shell's centre is the mean energy of the middle 80% of its filled states, over all its element's atoms, and its marks are the means around their 10% and 90% points. Its count includes its share of the bonds, so a formally empty shell has one too.", "Energies are from the Fermi level, and states are counted down to −17 eV. A shell may have gaps between its marks, so its centre is a mean and needn't be a level. Weight in a distant band can pull a mark far out, and the centre too.", "Densities of states are of both spins, and are converged to about 5%, except beside narrow peaks and in dips. Those at the Fermi level are averaged over about 0.1 eV, so beside a steep edge they take in its tail.", "The rest of the states lies in shells that aren't named, such as most elements' outer s, or in no orbital, as between the atoms. Most metals' empty p shells aren't projected on, so their neighbours' counts and shares take in part of that weight.", "The d shell of Y is wide enough to take in part of the neighbours' states, so its weight in the filled states and at the Fermi level can be too high.", "These states are calculated without spin–orbit coupling, which would split Te 5p."], "structure": {"cell": {"a": 8.092, "c": 20.75}, "sites": [["Y", "6c", 0, 0, 0.2653], ["Y", "18h", 0.1623, 0.8377, 0.594], ["Ge", "3a", 0, 0, 0], ["Te", "9d", 0.5, 0, 0.5], ["S", "9e", 0.5, 0, 0]], "relaxed_in": "r²SCAN+rVV10", "starting_structure": "a calculated one from the Alexandria database"}, "values": {"filled_shells": {"Y 4d": {"electrons_per_atom": 2.2, "centre_eV": -3.0, "lower_mark_eV": null, "upper_mark_eV": -0.3}, "Ge 4s": {"electrons_per_atom": 1.4, "centre_eV": -8.55, "lower_mark_eV": -8.6, "upper_mark_eV": -7.1}, "Ge 4p": {"electrons_per_atom": 3.2, "centre_eV": -2.08, "lower_mark_eV": -3.5, "upper_mark_eV": -1.6}, "Te 5s": {"electrons_per_atom": 1.6, "centre_eV": -12.51, "lower_mark_eV": -12.8, "upper_mark_eV": -12.0}, "Te 5p": {"electrons_per_atom": 4.5, "centre_eV": -4.12, "lower_mark_eV": -5.4, "upper_mark_eV": -2.8}, "S 3p": {"electrons_per_atom": 4.6, "centre_eV": -5.49, "lower_mark_eV": -6.2, "upper_mark_eV": -4.4}}, "states_at_the_fermi_level_per_eV_per_atom": 0.4, "mean_states_per_eV_per_atom_in_ranges_from_the_fermi_level": {"−1.5 to 0 eV": 0.36, "−0.3 to 0 eV": 0.37, "0 to 0.3 eV": 0.37, "0 to 1.5 eV": 0.56}, "shares_at_the_fermi_level_percent": {"Y 4d": 84, "Te 5p": 4, "S 3p": 2, "Ge 4p": 1, "the rest": 8}, "states_at_the_fermi_level_per_eV_per_atom_of_its_element": {"Y 4d": 0.63, "Ge 4s": 0.003, "Ge 4p": 0.084, "Te 5s": 0.005, "Te 5p": 0.083, "S 3p": 0.044}}, "ground_state": {"method": "r²SCAN+rVV10", "program": "our DFT code", "energy_above_hull_meV_per_atom": 54, "magnetic_order": "none"}, "notes_on_the_results": {"notes": ["Part of Y 4d lies far down, among the s bands, which pull its lower mark down to −9.0 eV, so that isn't given as a value.", "Within 1.5 eV of the Fermi level the density of states, per eV and atom and averaged over about 0.1 eV, is highest (0.90) at the upper end of that range. Within 1.5 eV of the Fermi level it is lowest (0.049) at −1.45 eV."]}, "run_times": {"this_property": ["Our DFT code, r²SCAN+rVV10 single point with density of states (15 atoms, 6×6×6 k-mesh, 10×10×10 k-mesh for the density of states): 54 s on 16 vCPUs (AMD EPYC)."]}}